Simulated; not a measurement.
{"formula": "Se2F", "space_group": "P1", "property": "effective masses", "method": {"name": "r²SCAN+rVV10 without spin–orbit coupling or phonons, as the bare bands' conductivity masses, averaged over each edge's carriers at 300 K", "program": "The DFT code and BoltzTraP2 26.3.1", "known_error": "In our tests against HSE06 with spin–orbit coupling, r²SCAN's mean masses were 8% off for the electrons of 12 semiconductors and 13% off for the holes of nine, which were mostly too light."}, "notes": ["A carrier's mass is the harmonic mean over directions.", "The distance to the next band is the least at one k-point, among the states within 0.1 eV of the edge.", "Coordinates of k are in the reciprocal axes of the conventional cell.", "The remaining notes are on the crystal's structure and ground state.", "The gap in r²SCAN+rVV10 is typically 20 to 30% too narrow, by our tests."], "caution": "The crystal's structure or ground state is in some doubt; see the notes after the results.", "structure": {"cell": {"a": 4.724, "b": 5.588, "c": 6.202, "alpha": 113.95, "beta": 93.83, "gamma": 113.12}, "sites": [["Se", "1a", 0, 0, 0], ["Se", "1a", 0.1832, 0.7511, 0.6529], ["Se", "1a", 0.4754, 0.425, 0.17], ["Se", "1a", 0.7192, 0.2898, 0.4247], ["F", "1a", 0.2853, 0.5592, 0.8175], ["F", "1a", 1.0333, 0.8986, 0.4697]], "relaxed_in": "r²SCAN+rVV10", "starting_structure": "a calculated one from the Alexandria database"}, "values": {"electron_mass_mₑ": 0.61, "electron_masses_by_direction_mₑ": {"at 7° from [011]": 0.25, "at 13° from the normal to the bc plane": 1.4, "at 12° from [1−11]": 5.7}, "electron_density_of_states_mass_mₑ": 2.3, "effective_density_of_conduction_states_at_300_K_per_cm3": 8.7e+19, "conduction_bottom_at": "near k = (0.25, 0.31, −0.38)", "distance_to_the_next_conduction_band_eV": 0.4, "hole_mass_mₑ": 0.36, "hole_masses_by_direction_mₑ": {"at 7° from [011]": 0.13, "at 18° from [01−1]": 2.4, "at 17° from the normal to the bc plane": 2.5}, "hole_density_of_states_mass_mₑ": 0.87, "effective_density_of_valence_states_at_300_K_per_cm3": 2e+19, "valence_top_at": "zone-boundary point k = (0, 0.5, −0.5)", "distance_to_the_next_valence_band_eV": 1.4}, "ground_state": {"method": "r²SCAN+rVV10", "program": "dft", "energy_above_hull_meV_per_atom": 96, "magnetic_order": "none"}, "notes_on_the_results": {"notes": ["The remaining notes are on the crystal's structure and ground state.", "The crystal's relaxation moved far from the starting structure."]}, "run_times": {"this_property": ["r²SCAN+rVV10 single point with band energies, 5 runs (6 atoms, 80 k-points): from 11 s to 17 s (both of those: bands at 320 k-points) on 16 vCPUs (AMD EPYC), summing to 70 s.", "r²SCAN+rVV10 single point with band energies (6 atoms, 80 k-points, bands at 1 k-point): 11 s on 4 vCPUs (AMD EPYC).", "BoltzTraP2, band interpolation and Boltzmann transport (6 atoms, 3 bands, 732 irreducible k-points): 18 s on 4 vCPUs (AMD EPYC).", "Together these used 21 vCPU-minutes."]}}